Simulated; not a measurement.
{"material": "amorphous Ta₉₅Ba₅ oxide", "family": "optical oxide films and glasses", "design": {"base": "Ta", "second": "Ba", "second_percent": 5, "third": null, "third_percent": 0, "fourth": null, "fourth_percent": 0}, "nominal_atomic_percent": {"Ba": 1.46, "O": 70.8, "Ta": 27.74}, "method": "One cell of this glass, which learned potentials quenched from the melt and DFT then relaxed. One cell's values scatter about the glass's. Springs kept the hot anions from pairing. So fast a quench leaves more disorder than a real glass has, and the composition may really crystallise or unmix. VASP then calculated the cells in r²SCAN+rVV10 at one k-point, without spin. A cell counts as relaxed if no force is over 0.15 eV/Å. A learned potential proposes how the ions follow a strain or a field, and directions in which it slides are pinned. That can leave one cell's modulus a fifth too high. The moduli are Voigt's averages, an upper bound. Neighbours are counted within 1.32 times the cation's usual distance to its three nearest anions, and their means are over the cations. The mean bond length averages each kind of bond's median. The formation energy is from the elements' crystals and molecules, whose runs had their own cutoff and k-meshes, with no correction. The electrons' responses are plain r²SCAN's. The spectrum is of independent electrons on a finer mesh, with the empty bands raised by HSE06's shift. Tauc's line is fitted where α is 30,000 to 200,000 per cm, and no gap is given where it ends well below the cells' lowest transitions. The index is at 633 nm, from ε∞ in a finite field, with that spectrum's dispersion.", "check_against_measurements": {"summary": "Against measurements on dense films and bulk glasses of oxides and oxynitrides, this method's mean error, and its root-mean-square error in a change, were: density 1% low and 5% (45 cases); Young's modulus 18% low and 21% (29 cases); index 1% high and 3% (34 cases); dielectric constant κ 3% low and 37% (76 cases); Tauc gap 13% low and 23% (31 cases, and 1 with no value). Over amorphous materials of all sorts, they were 1% high and 2% for 50 bond lengths, and 1% high and 13% for 53 coordination numbers. No formation energy or thermal conductivity was compared.", "properties": {"density": {"bar": "met", "least_change_taken_as_resolved": "12%"}, "Young's modulus": {"bar": "missed, with an error in a change of 21% (23% among films), against a bar of 11% and 64% for predicting no change", "least_change_taken_as_resolved": "26%"}, "refractive index": {"bar": "missed, with an error in a change of 4.1% among films, against a bar of 3.5% and 19% for predicting no change", "least_change_taken_as_resolved": "7%"}, "dielectric constant κ": {"bar": "missed, with an error in a change of 37% (45% among films), against a bar of 15% and 90% for predicting no change", "least_change_taken_as_resolved": "57%"}, "Tauc gap": {"bar": "missed, with an error in a change of 23%, against a bar of 9% and 39% for predicting no change", "least_change_taken_as_resolved": "26%"}, "mean bond length": {"bar": "missed, with an error in a change of 2.7% among films, against a bar of 2% and 22% for predicting no change", "least_change_taken_as_resolved": "4%"}, "mean coordination number": {"bar": "missed, with an error in a change of 13% (15% among films), against a bar of 10% and 69% for predicting no change", "least_change_taken_as_resolved": "17%"}}}, "atoms_in_the_cell": {"Ba": 1, "O": 71, "Ta": 28}, "density_g_per_cm3": 7.655, "youngs_modulus_gpa": 101.634, "mean_coordination": 5.931, "mean_bond_length_angstrom": 2.016, "formation_energy_ev_per_atom": -3.05, "static_dielectric_constant": 21.946, "refractive_index": 2.137, "tauc_gap_ev": 4.492, "bulk_modulus_gpa": 71.421, "shear_modulus_gpa": 40.24, "electronic_dielectric_constant": 4.372, "hse06_gap_between_levels_at_gamma_ev": 4.502, "failures": [], "structure_from_the_learned_potential": {"cubic_cell_side_angstrom": 11.442, "positions_angstrom": {"Ba": [[6.487, 1.334, 11.28]], "O": [[8.645, 6.944, 1.109], [7.252, 5.327, 8.141], [9.856, 0.524, 9.624], [10.985, 10.378, 2.502], [3.116, 4.225, 6.344], [9.523, 3.875, 7.308], [4.64, 6.692, 1.883], [2.511, 6.855, 8.98], [3.923, 9.449, 2.642], [3.942, 0.973, 9.965], [1.38, 11.189, 7.104], [0.143, 3.338, 5.338], [2.444, 9.843, 9.109], [11.037, 3.07, 9.453], [7.058, 10.375, 10.521], [7.743, 3.109, 5.751], [0.067, 2.717, 2.7], [6.261, 5.305, 5.302], [2.305, 7.584, 2.902], [7.519, 11.136, 4.231], [4.283, 9.824, 5.327], [4.87, 5.328, 11.068], [1.417, 2.352, 0.128], [8.919, 0.519, 2.048], [6.169, 3.484, 9.45], [0.268, 11.155, 11.313], [6.715, 8.624, 1.34], [7.464, 10.793, 7.226], [9.934, 1.212, 6.738], [7.797, 5.837, 3.297], [2.611, 4.578, 2.297], [0.522, 8.343, 7.165], [8.883, 8.453, 9.478], [9.474, 9.404, 0.367], [7.514, 2.363, 3.062], [5.813, 4.341, 2.402], [9.255, 3.827, 3.996], [5.357, 0.668, 5.55], [8.737, 8.919, 3.336], [5.436, 2.862, 4.375], [10.192, 2.049, 0.536], [11.192, 5.134, 1.187], [1.571, 1.287, 9.327], [5.422, 3.188, 7.001], [11.381, 7.747, 1.672], [10.306, 10.362, 5.134], [3.122, 3.914, 9.31], [6.028, 8.476, 6.734], [7.831, 1.776, 8.357], [8.803, 3.87, 1.535], [4.632, 10.801, 7.985], [2.706, 2.566, 4.35], [4.021, 8.393, 10.955], [4.119, 3.004, 0.478], [3.7, 7.199, 5.189], [0.989, 4.99, 7.864], [3.277, 1.466, 7.046], [0.754, 5.477, 3.735], [10.192, 10.011, 7.721], [5.431, 0.6, 2.306], [1.502, 9.512, 4.816], [9.8, 1.35, 4.203], [6.204, 7.746, 4.18], [6.697, 7.336, 10.258], [4.592, 6.088, 7.515], [10.153, 5.481, 10.219], [2.303, 6.614, 0.505], [1.847, 9.13, 0.529], [7.751, 4.874, 10.981], [0.236, 8.302, 10.093], [10.188, 6.542, 7.907]], "Ta": [[7.079, 3.46, 7.753], [9.562, 2.32, 2.393], [5.697, 10.428, 6.585], [6.25, 1.075, 3.793], [1.043, 6.28, 1.966], [7.458, 7.682, 2.794], [2.958, 2.464, 10.566], [9.393, 5.356, 0.532], [7.158, 4.188, 3.965], [6.417, 5.492, 9.935], [2.812, 0.197, 8.39], [10.484, 8.225, 8.608], [9.329, 10.776, 3.563], [2.901, 5.21, 7.998], [1.245, 3.643, 3.764], [2.271, 8.333, 10.14], [7.727, 8.815, 11.055], [4.051, 2.629, 5.776], [4.35, 4.817, 1.415], [3.141, 8.81, 4.276], [5.407, 6.895, 5.913], [8.985, 0.271, 7.987], [11.264, 9.567, 0.866], [9.766, 2.816, 5.58], [10.703, 4.704, 8.557], [3.529, 8.113, 1.332], [11.284, 1.46, 10.621], [0.309, 9.939, 6.286]]}}, "structure_relaxed_by_dft": {"cubic_cell_side_angstrom": 11.121, "positions_angstrom": {"Ba": [[6.312, 1.572, 10.854]], "O": [[8.111, 6.797, 0.943], [6.875, 5.421, 7.281], [9.95, 0.442, 9.211], [10.816, 10.087, 2.634], [3.125, 4.111, 5.982], [9.009, 3.689, 7.083], [4.943, 6.706, 1.986], [2.396, 6.68, 8.854], [3.919, 9.198, 3.226], [3.872, 1.104, 9.67], [1.2, 10.79, 7.064], [0.074, 3.065, 5.214], [2.604, 9.539, 8.962], [10.676, 3.164, 9.178], [7.46, 10.318, 9.688], [7.419, 2.805, 5.457], [11.104, 2.53, 2.5], [5.818, 4.94, 4.975], [2.496, 7.185, 3.033], [7.149, 10.641, 3.866], [3.677, 9.41, 5.933], [4.95, 5.477, 10.711], [1.346, 2.637, 0.081], [8.697, 0.362, 1.865], [6.092, 3.689, 9.117], [0.458, 11.056, 0.134], [6.481, 8.751, 1.288], [7.305, 10.473, 6.712], [9.473, 1.004, 6.656], [7.507, 5.679, 3.196], [2.516, 4.421, 2.268], [0.63, 7.986, 7.299], [8.81, 7.874, 9.639], [9.261, 9.267, 0.507], [7.156, 2.164, 2.643], [5.603, 4.233, 2.191], [8.905, 3.588, 3.737], [4.967, 0.405, 5.114], [8.417, 8.444, 3.222], [5.212, 2.616, 4.035], [9.619, 2.052, 0.303], [10.887, 5.098, 0.974], [1.553, 1.35, 9.035], [5.299, 2.783, 6.806], [0.057, 7.586, 1.806], [9.828, 9.902, 5.112], [2.918, 3.973, 8.766], [5.883, 8.203, 6.812], [7.516, 1.666, 8.309], [8.42, 3.944, 1.208], [4.783, 10.77, 7.927], [2.545, 2.245, 4.099], [4.118, 8.352, 10.908], [4.038, 3.207, 0.294], [3.544, 6.714, 5.81], [0.879, 4.991, 7.277], [3.064, 1.307, 6.704], [0.62, 5.263, 3.68], [9.735, 9.413, 7.737], [5.102, 0.402, 1.837], [1.234, 8.846, 4.87], [9.437, 1.145, 4.008], [5.949, 7.492, 4.377], [6.431, 7.504, 9.765], [4.645, 5.879, 7.878], [10.493, 5.827, 9.688], [2.596, 6.433, 0.66], [2.022, 8.986, 0.884], [8.0, 5.164, 9.784], [0.409, 8.273, 10.167], [9.628, 6.361, 7.407]], "Ta": [[6.95, 3.312, 7.455], [9.163, 2.196, 2.176], [5.479, 10.083, 6.407], [5.878, 0.822, 3.38], [1.05, 6.041, 1.985], [6.937, 7.412, 2.724], [2.828, 2.63, 10.095], [9.081, 5.37, 0.232], [6.882, 3.946, 3.704], [6.137, 5.712, 9.28], [2.82, 0.161, 8.179], [10.312, 7.642, 8.627], [9.047, 10.272, 3.429], [2.758, 5.33, 7.465], [1.137, 3.397, 3.636], [2.395, 8.088, 10.087], [7.561, 8.765, 10.783], [3.916, 2.442, 5.49], [4.173, 4.912, 1.272], [2.958, 8.251, 4.662], [5.567, 6.472, 6.099], [8.522, 0.007, 8.051], [11.103, 9.383, 0.93], [9.393, 2.446, 5.425], [10.348, 4.675, 8.12], [3.654, 8.145, 1.649], [11.026, 1.534, 10.316], [0.109, 9.522, 6.349]]}}, "run_times": ["melt and quench on the learned potential PET-MAD-S 1.6 (with VASP's single points, to correct its pressure), 6 runs (100 to 102 atoms): 6,883 to 10,489 s each on 4 vCPUs (AMD EPYC).", "r²SCAN+rVV10 relaxation in VASP, 6 runs (100 to 102 atoms): 596 to 3,387 s each on 16 vCPUs (AMD EPYC, Intel Xeon).", "r²SCAN response to a field in VASP, 4 runs (100 to 102 atoms): 1,841 to 3,462 s each on 16 vCPUs (AMD EPYC, Intel Xeon).", "r²SCAN response to a field in VASP (again, by damped steps, as the Born charges had missed their sum rule), 2 runs (100 atoms): 2,105 to 2,565 s each on 16 vCPUs (Intel Xeon).", "r²SCAN+rVV10 force constants in VASP, 4 runs (100 to 102 atoms): 542 to 910 s each on 16 vCPUs (AMD EPYC, Intel Xeon).", "r²SCAN+rVV10 elastic constants in VASP, 6 runs (100 to 102 atoms): 1,040 to 1,909 s each on 16 vCPUs (AMD EPYC, Intel Xeon).", "HSE06 levels in VASP, 4 runs (100 to 102 atoms): 257 to 467 s each on 16 vCPUs (AMD EPYC, Intel Xeon).", "r²SCAN optical spectrum in VASP, 4 runs (100 to 102 atoms): 579 to 1,346 s each on 16 vCPUs (AMD EPYC, Intel Xeon)."]}